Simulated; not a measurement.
{"formula": "LaRu4P12", "space_group": "Im-3", "property": "the elastic constants, and the bulk, shear and Young's moduli", "method": {"name": "small strains, starting from the crystal as relaxed in RPBE", "program": "our DFT code", "run_in": "RPBE", "as_run": ["Our DFT code strained the relaxed crystal, in RPBE."], "in_general": "The cell is strained slightly along each independent direction, its atoms are relaxed, and the elastic constants are read from the stresses, in the ground state's own method and magnetic order. The moduli are Hill's means for a dense polycrystal at 0 K. They say how a perfect crystal gives at first, and nothing of when it yields or breaks. Our DFT code, VASP or ABINIT gives the forces and stresses, and our own scripts fit the constants to them. Outside our DFT code they also relax the atoms, and they correct VASP's stress for its cutoff."}, "notes": ["Our DFT code strained the relaxed crystal, in RPBE."], "structure": {"cell": {"a": 8.149}, "sites": [["La", "2a", 0, 0, 0], ["Ru", "8c", 0.25, 0.25, 0.25], ["P", "24g", 0, 0.1442, 0.358]], "relaxed_in": "RPBE", "starting_structure": "a calculated one from the Materials Project"}, "values": {"bulk_modulus_in_GPa": 155, "shear_modulus_in_GPa": 97, "Young's_modulus_in_GPa": 241}, "notes_on_the_results": {"notes": ["Elastic constants in GPa (atoms relaxed under strains of about 2%): C₁₁ = 279, C₁₂ = 93.5, C₄₄ = 101.", "A polycrystal, by Hill's mean: bulk modulus 155 GPa, shear modulus 97.3 GPa, Young's modulus 241 GPa, Poisson's ratio 0.24."]}, "run_times": {"this_calculation": ["Our DFT code, RPBE relaxation in a fixed cell for the elastic constants, 2 runs (17 atoms, 10×10×10 k-mesh, 5 steps): 81 s to 2.4 min each on 16 vCPUs."]}}